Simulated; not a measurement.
{"formula": "RbLiPdF6", "space_group": "P312", "property": "electric field gradients and quadrupole couplings", "method": {"name": "r²SCAN", "program": "dft", "known_error": "In our tests on 74 crystals, 83 quadrupole couplings of various elements lay typically 10% from the measured ones, and within 25% four times in five, though small ones can be far off."}, "notes": ["The gradients are for atoms at rest. Vzz is the tensor's principal value of largest size. A coupling is the size of eQVzz/h, for the isotope's tabulated quadrupole moment Q (Stone, IAEA, INDC(NDS)-0833, 2021).", "The remaining notes are on the crystal's structure and ground state.", "In our tests on compounds of Rh, Ir, Pd, Pt or Au with oxygen or a halogen, the gap in r²SCAN was typically 30 to 50% narrower than HSE06's, which may itself be too wide."], "structure": {"cell": {"a": 5.202, "c": 6.21}, "sites": [["Rb", "1a", 0, 0, 0], ["Li", "1d", "1/3", "2/3", 0.5], ["Pd", "1f", "2/3", "1/3", 0.5], ["F", "6l", 0.3729, 0.0182, 0.6737]], "relaxed_in": "r²SCAN", "starting_structure": "a calculated one from the Alexandria database"}, "values": {"sites": {"Rb": {"Vzz_1e21_V_per_m2": -7.17, "asymmetry": 0.0, "isotope": "87Rb", "quadrupole_coupling_size_MHz": 23.2, "highest_NQR_line_MHz": 11.6}, "Li": {"Vzz_1e21_V_per_m2": 0.012, "asymmetry": 0.0, "Vzz_axis": "along c", "isotope": "7Li", "quadrupole_coupling_size_MHz": 0.012, "highest_NQR_line_MHz": 0.006}, "Pd": {"Vzz_1e21_V_per_m2": null}, "F": {"Vzz_1e21_V_per_m2": 21.2, "asymmetry": 0.12}}}, "ground_state": {"method": "r²SCAN", "program": "dft", "energy_above_hull_meV_per_atom": 23, "magnetic_order": "none"}, "notes_on_the_results": {"notes": ["In 10²¹ V/m², Vzz comes out as −0.03 (asymmetry 0.00) at Pd. That isn't given as a value, since it's what is left of large parts that cancel, on which our codes have disagreed."]}, "run_times": {"this_property": ["r²SCAN single point with electric field gradients (9 atoms, 294 k-points): 20 s on 4 vCPUs (Intel Xeon)."]}}